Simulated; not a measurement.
{"formula": "RhCu2Al7", "space_group": "P4/mnc", "property": "electric field gradients and quadrupole couplings", "method": {"name": "r²SCAN", "program": "dft", "known_error": "In our tests on 74 crystals, 83 quadrupole couplings of various elements lay typically 10% from the measured ones, and within 25% four times in five, though small ones can be far off."}, "notes": ["The gradients are for atoms at rest. Vzz is the tensor's principal value of largest size. A coupling is the size of eQVzz/h, for the isotope's tabulated quadrupole moment Q (Stone, IAEA, INDC(NDS)-0833, 2021). A site's number counts its element's sites in the structure's order."], "caution": "Some of these results are doubtful; see the notes after them.", "values": {"sites": {"Rh": {"Vzz_1e21_V_per_m2": 0.92, "asymmetry": 0.0}, "Cu": {"Vzz_1e21_V_per_m2": -1.48, "asymmetry": 0.09, "Vzz_axis": "at right angles to c (towards a neighbouring Cu)", "isotope": "63Cu", "quadrupole_coupling_size_MHz": 7.86, "highest_NQR_line_MHz": 3.94}, "Al1": {"Vzz_1e21_V_per_m2": -2.42, "asymmetry": 0.0, "isotope": "27Al", "quadrupole_coupling_size_MHz": 8.59, "highest_NQR_line_MHz": 2.58}, "Al2": {"Vzz_1e21_V_per_m2": 3.63, "asymmetry": 0.79, "isotope": "27Al", "quadrupole_coupling_size_MHz": 12.9, "highest_NQR_line_MHz": 3.52}, "Al3": {"Vzz_1e21_V_per_m2": -2.44, "asymmetry": 0.67, "isotope": "27Al", "quadrupole_coupling_size_MHz": 8.64, "highest_NQR_line_MHz": 2.41}}}, "structure": {"cell": {"a": 6.373, "c": 14.751}, "sites": [["Rh", "4e", 0, 0, 0.2024], ["Cu", "8h", 0.2317, 0.4055, 0], ["Al", "4e", 0, 0, 0.3726], ["Al", "8g", 0.351, 0.851, 0.25], ["Al", "16i", 0.0864, 0.699, 0.0973]], "relaxed_in": "r²SCAN", "starting_structure": "a calculated one from the Materials Project"}, "ground_state": {"method": "r²SCAN", "program": "dft", "energy_above_hull_meV_per_atom": 9, "magnetic_order": "none"}, "notes_on_the_results": {"notes": ["At Cu, a coarser mesh of k-points changes the gradient by 7%.", "Among the atoms of Cu, Vzz lies along 4 different directions.", "By Löwdin's projections, Cu's d orbitals hold 9.69 electrons, and dxy + dx²−y² − (dxz + dyz)/2 − dz² is 0.00, with z along the axis of Vzz. These counts move charge from anions to cations, so they compare only between sites with like neighbours, and to about 0.03 electron. A positive imbalance makes Vzz more positive, but uneven p orbitals, which aren't counted, often outweigh it.", "At Rh, Al1, Al2 and Al3, a coarser mesh of k-points may change the gradient by up to a quarter, or by 0.04 × 10²¹ V/m² where it is small."]}, "run_times": {"this_property": ["r²SCAN single point with electric field gradients, 2 runs (40 atoms): 14 s (100 k-points) and 28 s (192 k-points) on 16 vCPUs (Intel Xeon).", "r²SCAN single point (40 atoms, 144 k-points): 37 s on 16 vCPUs (Intel Xeon).", "Together these used 21 vCPU-minutes."]}}